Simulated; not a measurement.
{"formula": "V5Ge3", "space_group": "P6_3/mcm", "property": "Bader charges", "method": {"name": "r²SCAN, with Bader's analysis of the density", "program": "our DFT code", "known_error": "In our tests on over 100 crystals, our DFT code's and VASP's mean charges of an element differed by 0.01 e in the median, and by about 0.3 e at most, in perchlorates, where our DFT code's match a calculation with all the electrons."}, "notes": ["Sites are numbered by element in the order of the structure's list, and are given only where an element's atoms differ by 0.05 e or more.", "A Bader charge is not an oxidation state: in a salt it's usually smaller, and in an alloy it also counts how the atoms share the space.", "Our own script averages the atoms' charges, and gives any maximum of the density on a bond between two like atoms of a non-metal or metalloid to those atoms.", "Electrons between the atoms, as in an electride, count as an atom's unless the density has a maximum there.", "The remaining notes are on the crystal's structure and ground state.", "A real form can lie above another if it is made at high pressure or temperature. DFT can also misrank two forms, as r²SCAN puts rutile above anatase, and hcp Co above bcc.", "r²SCAN can give a metal moments that are too large, or that the real one lacks, and can choose the wrong order."], "caution": "The crystal's structure or ground state is in some doubt; see the notes after the results.", "values": {"mean_charges_e": {"V": 0.82, "Ge": -1.37}, "charges_of_unlike_sites_e": {"V1": 0.79, "V2": 0.85}, "mean_basin_volumes_Å3": {"V": 11.7, "Ge": 18.8}}, "structure": {"cell": {"a": 7.296, "c": 4.972}, "sites": [["V", "4d", "1/3", "2/3", 0], ["V", "6g", 0.2503, 0, 0.25], ["Ge", "6g", 0.6103, 0, 0.25]], "relaxed_in": "r²SCAN", "starting_structure": "a calculated one from the Materials Project"}, "ground_state": {"method": "r²SCAN", "program": "our DFT code", "energy_above_hull_meV_per_atom": 39, "magnetic_order": "ferrimagnetic"}, "notes_on_the_results": {"notes": ["The remaining notes are on the crystal's structure and ground state.", "The crystal lies 39 meV per atom above another structure of this formula, one from the Materials Project in space group I4/mcm.", "A non-collinear magnetic order, of which none was calculated, is likely to be lower.", "In its magnetic order, a distortion strains the crystal by up to 0.6% and shifts atoms by up to 0.03 Å, which is averaged out in the structure that is given."]}, "run_times": {"this_property": ["Our DFT code, r²SCAN single point with Bader charges (16 atoms, 480 k-points, spin-polarised): 87 s on 16 vCPUs (AMD EPYC)."]}}